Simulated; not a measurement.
{"formula": "Zr2Co", "space_group": "C2/m", "property": "optical response and colour of a metal", "method": {"name": "r²SCAN", "program": "dft", "known_error": "In our tests on 21 metals, its reflectance near 633 nm missed the measured one by 4 percentage points in the median, but by 19 to 28 in copper, TiN and AuAl₂, and in an earlier test by 38 in VN."}, "notes": ["The spectrum is that of independent particles, without local fields or spin–orbit coupling. The free electrons' damping isn't calculated, but taken as 0.1 eV. The transitions between bands are smeared by 0.1 eV, and their lifetimes, which would smooth peaks and dips, are left out.", "A reflectance is a flat surface's at normal incidence, and the colour is that of its mirror reflection in daylight. They and ε are means over polarisations. The film is free-standing and has that mean ε, and the sunlight is AM1.5G. The sphere is far smaller than the wavelength, and a value for a range is a mean over photon energy.", "The lowest plasmon is taken as the first energy at which ε₁ rises through zero with an ε₂ under 2, or under 5 if that zero is sharp. The strongest peak of energy loss can lie far higher. Over 8 eV ε₁ often grazes zero, so the plasmon can be many eV wide, and another zero could have counted. Its energy hasn't been tested against measurement.", "The remaining notes are on the crystal's structure and ground state.", "r²SCAN puts the magnetic metals Cr, Fe and Co too low in energy beside many of their compounds, so one that has been made can seem unstable, most of all where that element is among its competing phases."], "structure": {"cell": {"a": 11.094, "b": 3.345, "c": 7.46, "beta": 125.81}, "sites": [["Zr", "4i", 0.0874, 0, 0.3747], ["Zr", "4i", 0.334, 0, 0.9223], ["Co", "4i", 0.3631, 0, 0.3243]], "relaxed_in": "r²SCAN", "starting_structure": "a calculated one from the Alexandria database"}, "values": {"unscreened_plasma_energy_of_free_electrons_eV": 3.35, "least_unscreened_plasma_energy_over_polarisations_eV": 2.55, "polarisation_of_plasmon_and_onset": "in the direction in which the crystal conducts best", "lowest_plasmon_eV": 16.58, "interband_onset_eV": null, "reflectance_percent": {"450 nm": 55, "550 nm": 58, "633 nm": 59, "650 nm": 59}, "permittivity_at_633_nm": {"ε1": -1.1, "ε2": 27}, "interband_ε2": {"0.5 eV": 82, "0.75 eV": 50, "1 eV": 42, "1.25 eV": 38, "1.5 eV": 32, "2 eV": 26, "3 eV": 19, "5 eV": 9.2}, "plasmonic_quality_−ε1/ε2_at_633_nm": 0.04, "colour_CIELAB": {"L*": 80, "a*": 1, "b*": 2, "C*": 2}, "sunlight_absorbed_by_an_opaque_piece_percent": 39, "daylight_through_a_10_nm_film_percent": 18, "width_of_hyperbolic_range_eV": 0.0, "absorption_of_a_small_sphere_in_water_um2_per_um3": {"400 to 700 nm": 12, "700 to 1350 nm": 4.0}, "mean_interband_ε2_from_800_to_2500_nm": 46}, "ground_state": {"method": "r²SCAN", "program": "dft", "energy_above_hull_meV_per_atom": 55, "magnetic_order": "none"}, "notes_on_the_results": {"notes": ["The free electrons' plasma energy is 3.35 eV (4.4 along b, 2.9 at 21° from c and 2.6 at 15° from a). The plasmon is given for light polarised in the direction in which the crystal conducts best. With the transitions between bands, the lowest plasmon lies at 16.58 eV, where that polarisation's ε₁ rises through zero and ε₂, with the free electrons' part, is 0.52.", "For light polarised in the direction in which the crystal conducts best, the ε₂ of the transitions between bands is already over 1 at 0.3 eV, the lowest energy that is looked at, so no onset is given. A clear window, in which it stays under 1 just above the plasmon, is looked for only where the plasmon lies under 5 eV.", "At 633 nm, by axis, ε is −5.0 + 26i along b, −0.81 + 27i at 62° from a and 2.6 + 27i at 27° from c. Depending on the polarisation, the reflectance runs from 57 to 61%, a contrast of 4 points.", "The absorption of a small sphere of it in water has no strong, clear peak between 0.5 and 5 eV, but rises to 58 μm² per μm³ by 5 eV. The sphere's plasmon needs ε₁ near −3.5 and a small ε₂.", "From 0.3 eV, the lowest energy that is looked at, to 2.38 eV, ε₁ is negative for one polarisation and positive for another, and that is the widest of several such stretches. But to count as hyperbolic it has to be larger in size than ε₂ in both, and no such range is 0.05 eV wide. Within that stretch it comes nearest at 0.57 eV, where ε is −43 + 89i along b and 16 + 59i at 8° from a."]}, "run_times": {"this_property": ["r²SCAN single point with independent-particle optics (6 atoms, 540 k-points, 107 bands, k·p interpolation between the k-points): 1.9 min on 4 vCPUs (AMD EPYC)."]}}